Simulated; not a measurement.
{"material": "amorphous Ga₆₅In₂₇Zn₈ oxide", "nominal_atomic_percent": {"Ga": 26.42, "In": 10.98, "O": 59.35, "Zn": 3.25}, "how_its_cells_were_made": "The learned potential PET-MAD-S 1.6 cooled 6 melts of about 101 atoms (starting temperature 2900 to 3600 K) at 65 to 79 K/ps, with its pressure corrected to DFT's, to 45% of their starting temperature, and then to 300 K in a few ps. VASP, in r²SCAN+rVV10 without spin, then relaxed each glass's atoms and volume at 0 K. Springs kept the hot anions from pairing. So fast a quench leaves more disorder than a real glass has, and the composition may really crystallise or unmix.", "cell": "Number 3 of 6. One cell's values scatter about the glass's.", "atoms_in_the_cell": {"Ga": 25, "In": 11, "O": 58, "Zn": 4}, "structure": {"method": "A learned potential's quench, last relaxed in r²SCAN+rVV10 by our DFT code.", "cubic_cell_side_angstrom": 10.529, "positions_angstrom": {"Ga": [[8.06, 6.05, 5.39], [9.17, 8.16, 3.13], [0.81, 1.81, 5.32], [0.63, 9.74, 4.22], [10.24, 3.95, 1.07], [4.98, 3.29, 1.93], [2.74, 1.95, 8.5], [4.22, 7.71, 2.31], [8.51, 2.79, 7.08], [2.82, 4.3, 6.52], [7.91, 1.06, 1.25], [5.56, 0.29, 2.92], [3.23, 7.46, 7.81], [9.79, 6.69, 0.71], [2.23, 4.89, 2.5], [0.57, 1.72, 2.38], [10.48, 9.62, 1.05], [8.01, 3.7, 9.73], [5.49, 2.02, 9.66], [10.43, 0.82, 7.81], [2.05, 7.22, 0.41], [5.01, 4.93, 4.38], [0.25, 4.36, 4.95], [8.06, 10.45, 9.03], [6.75, 8.66, 0.62]], "In": [[5.41, 1.8, 6.4], [4.64, 5.73, 10.18], [5.73, 7.94, 4.98], [5.59, 9.19, 7.98], [2.68, 10.15, 10.34], [3.01, 10.05, 5.82], [1.44, 7.04, 5.44], [8.12, 2.85, 3.84], [7.68, 6.54, 8.67], [0.74, 5.11, 8.77], [7.18, 5.9, 1.97]], "O": [[9.87, 3.82, 9.8], [3.84, 8.85, 9.04], [3.8, 1.33, 9.89], [9.7, 6.75, 9.34], [0.1, 7.87, 1.92], [6.3, 0.54, 8.53], [0.87, 5.68, 0.45], [1.3, 3.4, 1.85], [4.44, 1.59, 2.22], [3.23, 6.08, 1.48], [3.21, 6.09, 6.41], [0.74, 0.1, 6.0], [1.59, 8.18, 7.22], [5.34, 3.03, 8.13], [3.73, 3.98, 3.2], [7.36, 2.27, 5.76], [5.51, 6.38, 8.38], [6.36, 4.19, 3.01], [8.57, 6.95, 6.85], [8.78, 1.59, 8.51], [6.33, 10.35, 1.07], [3.03, 8.62, 1.26], [10.05, 8.25, 4.85], [9.35, 2.31, 1.69], [8.2, 7.78, 1.37], [5.61, 7.18, 1.04], [8.91, 4.54, 4.91], [2.33, 3.71, 8.22], [7.24, 5.3, 10.4], [10.32, 2.46, 6.78], [7.08, 2.34, 0.09], [3.46, 1.16, 6.99], [4.27, 8.51, 6.46], [7.18, 8.61, 9.32], [4.58, 6.62, 3.78], [1.66, 0.95, 3.78], [9.19, 5.27, 1.84], [6.86, 9.18, 6.22], [2.19, 8.76, 4.38], [5.31, 9.02, 3.2], [7.83, 4.28, 7.94], [4.79, 3.77, 0.22], [1.94, 3.28, 5.22], [6.25, 5.76, 5.63], [7.74, 7.11, 3.84], [0.63, 5.3, 6.59], [1.15, 0.47, 1.15], [10.23, 2.62, 4.04], [7.21, 1.22, 2.99], [1.36, 0.78, 8.86], [0.99, 8.69, 10.18], [2.7, 6.37, 9.29], [4.64, 0.72, 4.71], [8.9, 10.34, 0.22], [9.43, 9.71, 7.9], [1.16, 5.59, 3.85], [4.54, 3.77, 5.78], [9.77, 10.03, 2.95]], "Zn": [[5.74, 4.73, 7.29], [0.15, 8.29, 8.47], [8.75, 8.81, 6.26], [3.36, 2.05, 3.88]]}}, "density": {"method": "The volume that VASP's r²SCAN+rVV10 gave after the learned potential's quench.", "known_error": "It was 4% from the measured density (root mean square) in 45 oxide glasses and dense films.", "g_per_cm3": 5.97}, "thermal_conductivity": {"method": "Calculated by the harmonic theory of Allen and Feldman, in r²SCAN+rVV10 without spin, by our plane-wave PAW DFT code. That relaxed the cell's atoms again at its volume, to 0.003 eV/Å, and found its force constants by perturbation theory, at 500 eV and Γ. They were interpolated to 4×4×4 wavevectors, with the long-ranged forces of the Born charges. A mode's diffusivity sums its couplings to the others by the heat flux, and we gave that sum's delta function a Gaussian's standard deviation of 1.1 meV, which is four spacings of the lower half of the modes. The modes have Bose–Einstein statistics, and the structure is frozen at every temperature. Anharmonicity, the long free paths of sound waves, any electrons' heat and a film's interfaces are left out.", "known_error": "It usually reads low, and it failed its check on films. For about 55 bulk oxide glasses at room temperature, it gave a median 0.8 of the measured value, and 0.65 to 1.1 for eight in ten. About a quarter of those were measured as diffusivities, which we multiplied by our own heat capacities. For 19 oxide and nitride films the median was 0.8 too, but that range was 0.5 to 1.6, and it predicted the changes between one laboratory's films no better than assuming none. In–Zn and In–Ga–Zn oxides read 0.45 to 0.75, and no oxide of Hf or Zr could be checked. Other temperatures are nearly unchecked, and the cold values can be much lower still, as Si₃N₄'s was at 100 K.", "cautions": ["Some of these results are doubtful; see the notes after them."], "at_300_k_w_per_m_k": 0.862, "along_x_y_and_z_at_300_k_w_per_m_k": [0.877, 0.873, 0.835], "by_temperature_w_per_m_k": {"100 K": 0.473, "150 K": 0.628, "200 K": 0.736, "250 K": 0.81, "300 K": 0.862, "400 K": 0.924, "500 K": 0.959, "600 K": 0.979}, "notes_on_the_results": {"cautions": ["In this cell, some interpolated modes away from Γ are imaginary, and are left out."]}}, "dielectric_response": {"method": "Perturbation theory in r²SCAN+rVV10 by our DFT code, on a shifted 2×2×2 mesh, with the ions' part from the harmonic modes at Γ. One soft mode can dominate that part in a cell.", "known_error": "These weren't themselves checked against measurements. In 356 oxide cells both constants were a median 2% above those of a method in VASP, whose static constant erred by about 25% against measured oxides. That one was 1.6 to 1.8 times too high for five of nine films with much La or Zr, and only 0.4 to 0.6 of the four highest measured constants, those of Nb₂O₅, SrTa₂O₆, LaLuO₃ and a bismuth borate.", "electronic_dielectric_constant": 3.98, "static_dielectric_constant": 24.5, "mean_born_charges_e": {"Ga": 2.98, "In": 3.28, "O": -2.06, "Zn": 2.16}}, "run_times": ["r²SCAN+rVV10 relaxation, perturbation theory with a field and Allen–Feldman sums in our DFT code (98 atoms): 567 s on 16 vCPUs (AMD EPYC)."]}